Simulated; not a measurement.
{"formula": "KTl2SbF6", "space_group": "P2_1/c", "property": "electric field gradients and quadrupole couplings", "method": {"name": "r²SCAN", "program": "dft", "known_error": "In our tests on 74 crystals, 83 quadrupole couplings of various elements lay typically 10% from the measured ones, and within 25% four times in five, though small ones can be far off."}, "notes": ["The gradients are for atoms at rest. Vzz is the tensor's principal value of largest size. A coupling is the size of eQVzz/h, for the isotope's tabulated quadrupole moment Q (Stone, IAEA, INDC(NDS)-0833, 2021). A site's number counts its element's sites in the structure's order.", "Spin–orbit coupling is left out, which can move the gradients at and beside Tl and Sb. In our tests it moved some heavy elements' by next to nothing, and Bi's in Bi₂Se₃ by over half.", "We haven't compared a gradient at Tl with measurement, so the known error doesn't cover it.", "The remaining notes are on the crystal's structure and ground state.", "Without spin–orbit coupling, the gap in r²SCAN of a halide of Tl or Pb is typically about 10% too narrow.", "With spin–orbit coupling a gap in r²SCAN is usually too narrow, so it needn't be nearer the real one than the gap without."], "values": {"sites": {"K": {"Vzz_1e21_V_per_m2": -1.42, "asymmetry": 0.15, "isotope": "39K", "quadrupole_coupling_size_MHz": 2.06, "highest_NQR_line_MHz": 1.04}, "Tl": {"Vzz_1e21_V_per_m2": -3.63, "asymmetry": 0.79}, "Sb": {"Vzz_1e21_V_per_m2": -2.22, "asymmetry": 0.43, "Vzz_axis": "at 28° to its shortest bond (to F)", "isotope": "121Sb", "quadrupole_coupling_size_MHz": 29.1, "highest_NQR_line_MHz": 8.45}, "F1": {"Vzz_1e21_V_per_m2": 4.32, "asymmetry": 0.17}, "F2": {"Vzz_1e21_V_per_m2": 4.88, "asymmetry": 0.16}, "F3": {"Vzz_1e21_V_per_m2": 4.33, "asymmetry": 0.35}}}, "structure": {"cell": {"a": 6.347, "b": 6.769, "c": 11.167, "beta": 124.02}, "sites": [["K", "2a", 0, 0, 0], ["Tl", "4e", 0.2293, 0.0443, 0.7401], ["Sb", "2d", 0.5, 0, 0.5], ["F", "4e", 0.1778, 0.1676, 0.4737], ["F", "4e", 0.2571, 0.7362, 0.4371], ["F", "4e", 0.3644, 0.052, 0.2722]], "relaxed_in": "r²SCAN", "starting_structure": "a calculated one from the Alexandria database"}, "ground_state": {"method": "r²SCAN", "program": "dft", "energy_above_hull_meV_per_atom": 94, "magnetic_order": "none"}, "notes_on_the_results": {"notes": ["By Löwdin's projections, Sb's p orbital along the axis of Vzz holds 0.46 electrons, and the two across it 0.45 each on average. These counts move charge from anions to cations, so they compare only between sites with like neighbours, and to about 0.03 electron. In our tests an imbalance of under 0.2 electron followed the gradient poorly."]}, "run_times": {"this_property": ["r²SCAN single point with electric field gradients (20 atoms, 96 k-points): 6 s on 16 vCPUs (AMD EPYC).", "r²SCAN single point (20 atoms, 96 k-points): 26 s on 16 vCPUs (Intel Xeon).", "Together these used 8.5 vCPU-minutes."]}}